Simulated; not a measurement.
{"formula": "AuIrF6", "space_group": "P-1", "property": "effective masses", "method": {"name": "r²SCAN+rVV10 without spin–orbit coupling or phonons, as the bare bands' conductivity masses, averaged over each edge's carriers at 300 K", "program": "The DFT code and BoltzTraP2 26.3.1"}, "notes": ["A carrier's mass is the harmonic mean over directions.", "The distance to the next band is the least at one k-point, among the states within 0.1 eV of the edge.", "A density-of-states mass is that of one band with both spins which would hold as many carriers.", "Spin–orbit coupling on its heavy atoms can change the masses markedly.", "The moments are held in their order, which a real crystal may have lost at 300 K. Another order, even of nearly the same energy, can halve or double a heavy mass.", "Coordinates of k are in the reciprocal axes of the conventional cell.", "The remaining notes are on the crystal's structure and ground state.", "Without a U, the gap in r²SCAN+rVV10 of a compound with moments on an open d shell can be several times too narrow.", "The magnetic orders were compared without spin–orbit coupling, which is strong on Ir, and can change which is lowest.", "r²SCAN+rVV10 can choose the wrong magnetic order, or give one to a crystal that really has none."], "caution": "Some of these results are doubtful; see the notes after them.", "values": {"electron_mass_mₑ": 4.9, "electron_masses_by_direction_mₑ": {"at 10° from [01−1]": 3.8, "at 14° from [1−1−1]": 4.6, "at 7° from a": 7.7}, "electron_mass_within_layers_mₑ": 4.7, "electron_density_of_states_mass_mₑ": 7.9, "effective_density_of_conduction_states_at_300_K_per_cm3": 5.6e+20, "conduction_bottom_at": "near k = (0.12, 0.25, −0.41)", "distance_to_the_next_conduction_band_of_its_spin_eV": 0.0, "distance_to_the_conduction_bottom_of_the_other_spin_eV": 1.9, "hole_mass_mₑ": 3.5, "hole_masses_by_direction_mₑ": {"at 2° from [1−11]": 1.5, "at 13° from [11−1]": 8.5, "at 19° from [1−1−1]": 19}, "hole_mass_within_layers_mₑ": 2.7, "hole_density_of_states_mass_mₑ": 8.9, "effective_density_of_valence_states_at_300_K_per_cm3": 6.7e+20, "valence_top_at": "near k = (0.13, 0.52, −0.15)", "distance_to_the_next_valence_band_of_its_spin_eV": 0.22, "distance_to_the_valence_top_of_the_other_spin_eV": 0.01}, "structure": {"cell": {"a": 4.876, "b": 5.008, "c": 5.435, "alpha": 71.52, "beta": 74.35, "gamma": 60.97}, "sites": [["Au", "1a", 0, 0, 0], ["Ir", "1h", 0.5, 0.5, 0.5], ["F", "2i", 0.1154, 0.7444, 0.6984], ["F", "2i", 0.2485, 0.5508, 0.2458], ["F", "2i", 0.4751, 0.129, 0.7172]], "relaxed_in": "r²SCAN+rVV10", "starting_structure": "a calculated one from the Alexandria database"}, "ground_state": {"method": "r²SCAN+rVV10", "program": "dft", "energy_above_hull_meV_per_atom": 41, "magnetic_order": "ferromagnetic", "kind_of_order_is_decided_in_this_method": false}, "notes_on_the_results": {"notes": ["The valence band comes within 0.02 eV of its top at a point near k = (0.12, 0.25, −0.41) too.", "HSE06 puts the conduction bottom near k = (0.33, 0.5, 0.67), so the electrons' masses may differ from these.", "The gap of these bands, 0.46 eV, is well under HSE06's, 1.77, so their edges may be other states than the real ones, or have other shapes.", "The remaining notes are on the crystal's structure and ground state.", "The crystal's relaxation began in space group C2/m with 8 atoms in the primitive cell, and didn't keep that symmetry."], "on_the_method": {"known_error": "We have no test on magnets or on bands as narrow as its electrons' and holes', whose masses depend strongly on the functional, and whose real carriers often hop as small polarons."}}, "run_times": {"this_property": ["r²SCAN+rVV10 single point with band energies, 6 runs (8 atoms, 378 k-points, spin-polarised): from 12 s (bands at 2 k-points) to 23 s (bands at 320 k-points) on 16 vCPUs (AMD EPYC), summing to 1.9 min.", "BoltzTraP2, band interpolation and Boltzmann transport (8 atoms, 6 bands, 783 irreducible k-points): 21 s on 4 vCPUs (Intel Xeon).", "Together these used 32 vCPU-minutes."]}}